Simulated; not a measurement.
{"formula": "CuAlCr4Se8", "space_group": "F-43m", "property": "orbital make-up of the electronic states", "method": {"name": "r²SCAN, with Löwdin's projections of the states", "program": "our DFT code", "known_error": "In our tests on 61 crystals, our DFT code and VASP agreed within 0.05 eV on a centre and 1 point on a share nine times in ten, but another choice of orbitals often changes a share by 10 to 60% of itself, and typically moves a centre by 0.1 eV, or by 0.3 for an early metal's d and 0.7 for a metal's p."}, "notes": ["Our DFT code projects the states on free atoms' orbitals, made orthogonal by Löwdin's method, and our own script averages over energy, so counts and shares are approximate.", "A shell's centre is the mean energy of the middle 80% of its filled states, over all its element's atoms, and its marks are the means around their 10% and 90% points. Its count includes its share of the bonds, so a formally empty shell has one too.", "Energies are from the valence-band top, and states are counted down to −12 eV, or −17 for Al 3p, Cr 3d and Se 4p. A shell may have gaps between its marks, so its centre is a mean and needn't be a level. Weight in a distant band can pull a mark far out, and the centre too.", "The shares of the highest filled and the lowest empty state are means over any states that are degenerate with them. Those within 0.3 eV can differ, since a flatter band nearby can outweigh that state.", "The rest of the states lies in shells that aren't named, such as most elements' outer s, or in no orbital, as between the atoms. Most metals' empty p shells aren't projected on, so their neighbours' counts and shares take in part of that weight.", "These states are calculated without spin–orbit coupling, which would split Se 4p.", "The remaining notes are on the crystal's structure and ground state.", "r²SCAN can choose the wrong magnetic order, or give one to a crystal that really has none."], "caution": "The crystal's structure or ground state is in some doubt; see the notes after the results.", "structure": {"cell": {"a": 10.488}, "sites": [["Cu", "4a", 0, 0, 0], ["Al", "4c", 0.25, 0.25, 0.25], ["Cr", "16e", 0.6287, 0.6287, 0.6287], ["Se", "16e", 0.3827, 0.3827, 0.3827], ["Se", "16e", 0.8671, 0.8671, 0.8671]], "relaxed_in": "r²SCAN", "starting_structure": "a calculated one from the Materials Project"}, "values": {"filled_shells": {"Cu 3d": {"electrons_per_atom": 9.7, "centre_eV": -1.7, "lower_mark_eV": -3.3, "upper_mark_eV": -0.6}, "Al 3p": {"electrons_per_atom": 1.6, "centre_eV": null, "lower_mark_eV": null, "upper_mark_eV": -2.2}, "Cr 3d": {"electrons_per_atom": 4.7, "centre_eV": -2.24, "lower_mark_eV": -4.7, "upper_mark_eV": -1.0}, "Se 4p": {"electrons_per_atom": 4.7, "centre_eV": -3.14, "lower_mark_eV": -5.2, "upper_mark_eV": -1.0}}, "shares_within_0.3_eV_of_the_valence_band_top_percent": {"Se 4p": 59, "Cr 3d": 20, "Cu 3d": 16, "the rest": 4}, "shares_within_0.3_eV_of_the_conduction_band_bottom_percent": {"Cr 3d": 58, "Se 4p": 20, "Al 3p": 4, "Cu 3d": 2, "the rest": 16}, "shares_of_the_highest_filled_state_percent": {"Se 4p": 72, "Cu 3d": 17, "Cr 3d": 6, "the rest": 4}, "shares_of_the_lowest_empty_state_percent": {"Cr 3d": 58, "Se 4p": 3, "the rest": 38}, "other_spins_edge_below_the_valence_band_top_eV": 0.0, "other_spins_edge_above_the_conduction_band_bottom_eV": 0.17, "top_and_bottom_have_opposite_spins": true}, "ground_state": {"method": "r²SCAN", "program": "our DFT code", "energy_above_hull_meV_per_atom": 0, "magnetic_order": "ferromagnetic"}, "notes_on_the_results": {"notes": ["Part of Al 3p lies far down, among the s bands, which pull its lower mark down to −13.5 eV, and can pull its centre too, which comes out at −6.80 eV, so neither is given as a value.", "The remaining notes are on the crystal's structure and ground state.", "The gap depends on the magnetic order: on the k-points of the final runs in r²SCAN, an order with opposed spins at +2.2 meV per Cr has a gap about 0.4 eV wider than the given order's.", "Without a U, the gap in r²SCAN of a compound with moments on an open d shell can be several times too narrow."]}, "run_times": {"this_property": ["Our DFT code, r²SCAN single point with density of states (14 atoms, 5×5×5 k-mesh, 9×9×9 k-mesh for the density of states, spin-polarised): 38 s on 16 vCPUs (AMD EPYC)."]}}